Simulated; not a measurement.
{"formula": "Pd4Te3Se2", "space_group": "C2/m", "property": "band gap", "method": {"name": "HSE06, without phonons or spin–orbit coupling, but for the values that name the coupling", "program": "dft", "known_error": "In our tests HSE06 closed several narrow gaps, of up to 0.3 eV, and an optical one of 0.75 eV. A zero can also be false where the real crystal has a lower symmetry."}, "notes": ["The calculation keeps the crystal's symmetry, so it could miss a gap that needs orbitals or charges to order, or atoms to pair."], "values": {"band_gap_eV": 0.0, "band_gap_with_spin_orbit_eV": 0.0}, "structure": {"cell": {"a": 12.531, "b": 3.863, "c": 8.617, "beta": 111.68}, "sites": [["Pd", "4i", 0.0238, 0, 0.6858], ["Pd", "4i", 0.3339, 0, 0.8862], ["Te", "2a", 0, 0, 0], ["Te", "4i", 0.3698, 0, 0.6025], ["Se", "4i", 0.3291, 0, 0.1781]], "relaxed_in": "r²SCAN", "starting_structure": "a calculated one from the Alexandria database"}, "ground_state": {"method": "r²SCAN", "program": "dft", "energy_above_hull_meV_per_atom": 75, "band_gap_eV": 0.0, "band_gap_with_spin_orbit_eV": 0.0, "magnetic_order": "none"}, "notes_on_the_results": {"notes": ["When HSE06 is made self-consistent with spin–orbit coupling, there is still no gap."]}, "run_times": {"this_property": ["HSE06 single point with band energies (9 atoms, 108 k-points, bands at 12 k-points): 1.9 min on 16 vCPUs (Intel Xeon).", "HSE06 single point (9 atoms, 108 k-points): 39 s on 16 vCPUs (Intel Xeon).", "r²SCAN+SOC single point with band energies (9 atoms, 144 k-points, with a search for the band edges over many further k-points): 65 s on 16 vCPUs (Intel Xeon).", "HSE06+SOC single point with band energies (9 atoms, 108 k-points, bands at 4 k-points): 8.3 min on 32 vCPUs (Intel Xeon).", "Together these used 5.4 vCPU-hours."]}}